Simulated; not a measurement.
{"what": "The least recoil energy that knocks Br off a surface, as in sputtering and in the ion step of plasma atomic layer etching", "surface": "bare Mo(110), then modified (added Br: 1 in the cell, or 1.2 per nm²)", "kick": "It's given to the Br atom, along the outward normal.", "series": "Other records change the material, its ending, the modifier, its coverage, the kicked atoms or the angle.", "method": "Born–Oppenheimer molecular dynamics in plane-wave PAW DFT, with r²SCAN in VASP, a cutoff of 400 eV and no dipole correction. It has a shifted 2×2 mesh, Gaussian smearing of 0.2 eV, whose free energy it follows, and the PAW files Br and Mo.", "search": "The kicked atoms are given one common velocity, and the rest start still, at 0 K. Velocity Verlet moves them on VASP's forces, with no thermostat and a time step that keeps each move under about 0.1 Å. As bonds stretch, the electrons are solved again from spin-polarised starts, and a lower state is taken. A trial near the threshold then goes back to about where that state became the lower. The energy that it still gains is added to the outward motion of the kicked atoms and their ligands. A trial ends once the leading atom has turned back, or has come clear, with whatever it carries, by 2.5 Å more than the covalent radii's sum and at least 4 Å, or by 0.8 Å less once it's over the whole slab and pulled by under 0.2 eV/Å. One that does neither in 1.6 ps or 700 steps, or that nears the slab's next image, counts as not leaving. One that is clear counts as leaving if it has energy to spare. That is its kinetic energy along the normal, less the binding that remains and the numerical drift of the total energy, of which a hot molecule, or one with atoms that weren't kicked, is charged only its rise's share. The binding comes from the slab and the fragment calculated apart, each neutral and as it stands. Kicks are tried until one that takes it off and one that doesn't lie within 6%. That assumes that a stronger kick never does less, which can fail where the atom runs into others or can take them with it. Where that seemed likely, a weaker kick was tried too.", "limits": "This is one site and one direction, and counts only the first flight. What leaves is taken to be neutral, and the electrons stay in their lowest state that was found. Their total spin is free to change, which a real flight may be too quick for, and would then cost more. There are no vibrations, which would spread the threshold, and no spin–orbit coupling, which would lower it for a heavy open-shell atom. It isn't the ion energy at which sputtering begins, since an ion passes on only part of its energy, and that has to be turned outwards.", "check_against_measurements": "Three thresholds in r²SCAN were checked against electron-beam damage. A threshold's largest part is the energy to free an atom, which was checked by 24 elements' cohesive energies, without zero-point or spin–orbit terms. In r²SCAN those are a mean of 0.36 eV (6%) off, and the differences between elements 0.51 eV (25%), of which 94% have the right sign. The three thresholds meet the marks that were set beforehand, but those differences miss theirs, of 20%, so a comparison between elemental solids is rough. Its bonds to other elements weren't checked.", "slab": "Mo₆₀Br, over 84 Å². The slab was cut from the bulk crystal, with 5 atomic layers. The lowest 2 are held at the bulk's places. The modified layer is the lowest, in r²SCAN+rVV10 in our DFT code, of those that learned potentials proposed after 6,235 trial structures. A plasma leaves a layer that is less ordered, and often thicker. Its lattice is r²SCAN+rVV10's, from our DFT code. Its free atoms were relaxed in r²SCAN in VASP, to a largest force of 0.04 eV/Å.", "threshold_in_r²SCAN": {"eV": 4.23, "between_eV": [4.151, 4.379], "found": "where the spare energy vanishes, by interpolation", "the_Br_leaves_just_above_it_as": "Br", "ratio_to_the_frozen_removal_energy": 1.03}, "the_kicked_atoms": {"about": "In r²SCAN, before the kick. Bonds are judged by distance, up to 1.25 times the covalent radii's sum, but none is counted between a compound's cations, and only one for an H on a non-metal. Bader's charges scatter by about 0.1 e between like atoms.", "kicked_mass_Da": 79.9, "depth_of_the_Br_under_the_highest_atom_Å": 0.0, "bonds_to_the_rest_Å": {"Br–Mo": [2.66, 2.72, 2.72]}, "Bader_charges_e": {"the_kicked_Br": -0.53, "mean_of_the_atoms_that_hold_it": {"Mo": 0.08}}}, "frozen_removal_energy": {"about": "The energy to take the kicked atoms far away with every atom frozen, theirs and the slab's, as single points on the r²SCAN structure. The slab and the free atoms are each neutral, and each the lowest that a few starting spins led to. The other methods start from r²SCAN's electronic states, and only rVV10 has long-range dispersion. Nothing relaxes, so it's more than a desorption energy.", "eV": {"r²SCAN": 4.12, "r²SCAN+rVV10": 4.32, "PBEsol": 4.38, "RPBE": 3.53}, "the_methods": "agree that it costs energy", "spread_eV": 0.85, "spread_%_of_r²SCAN's": 20.6, "moments_in_r²SCAN_μB": {"free Br": 1, "the slab that is left": 0.0}}, "trials_in_r²SCAN": [{"kick_eV": 4.151, "outcome": "Br comes clear, but would fall back", "after_fs": 162, "steps_calculated": 37, "highest_rise_Å": 3.03, "kinetic_energy_along_the_normal_eV": 0.48, "binding_that_remains_eV": 0.58, "spare_eV": -0.08, "drift_of_the_total_energy_%_of_the_kick": -0.4}, {"kick_eV": 4.379, "outcome": "Br leaves", "after_fs": 149, "steps_calculated": 36, "highest_rise_Å": 3.06, "kinetic_energy_along_the_normal_eV": 0.71, "binding_that_remains_eV": 0.57, "spare_eV": 0.15, "drift_of_the_total_energy_%_of_the_kick": -0.3}, {"kick_eV": 6.061, "outcome": "Br leaves", "after_fs": 103, "steps_calculated": 35, "highest_rise_Å": 3.06, "kinetic_energy_along_the_normal_eV": 2.42, "binding_that_remains_eV": 0.57, "spare_eV": 1.86, "drift_of_the_total_energy_%_of_the_kick": -0.2}], "the_slowest_flight_that_left": {"about": "In r²SCAN, after the kick of 4.379 eV. The rise, the kinetic energy and the pull are along the normal, for the centre of mass of the kicked atoms with any ligands that hung on them, less any that have broken away. Their moment is that within the PAW spheres, which hold only part of it.", "columns": ["fs", "rise_Å", "kinetic_energy_eV", "the_cell's_potential_energy_eV", "pull_back_eV_per_Å", "moment_μB"], "rows": [[16.61, 0.53, 3.75, 0.61, 1.84, 0.0], [35.69, 1.06, 2.76, 1.57, 1.81, 0.0], [54.23, 1.5, 2.02, 2.27, 1.5, 0.0], [80.84, 2.03, 1.35, 2.96, 1.04, 0.0], [113.35, 2.56, 0.93, 3.39, 0.58, 0.0], [149.35, 3.06, 0.71, 3.58, 0.33, 0.0]], "hardest_pull_eV_per_Å": 1.91, "at_a_rise_of_Å": 0.7, "as_Br_comes_clear": {"angle_from_the_normal_deg": 3, "kinetic_energy_of_its_sideways_motion_eV": 0.0, "kinetic_energy_of_the_slab_eV": 0.08, "largest_move_of_an_atom_of_the_slab_Å": 0.17}}, "least_energy_of_a_particle_that_could_give_the_kick": {"about": "By the kinematics of one elastic head-on collision, from the r²SCAN threshold. They hold only for one direct hit from behind the atom, as by an electron that has crossed a thin foil, and aren't thresholds for a plasma's ions.", "an_ion_eV": {"He": 23.3, "Ne": 6.57, "Ar": 4.76, "Kr": 4.23, "Xe": 4.5}, "an_electron_keV": 136.0}, "tests_of_the_method": {"The frozen removal energy in r²SCAN on a shifted 4×4 mesh": {"eV": 4.1, "difference_eV": -0.02, "difference_%": -0.4}}, "structure": {"about": "In Å, with atoms counted from 0.", "cell": [[10.428, 0.0, 0.0], [-3.792, 8.044, 0.0], [0.0, 0.0, 24.9]], "symbols": ["Mo", "Mo", "Mo", "Mo", "Mo", "Mo", "Mo", "Mo", "Mo", "Mo", "Mo", "Mo", "Mo", "Mo", "Mo", "Mo", "Mo", "Mo", "Mo", "Mo", "Mo", "Mo", "Mo", "Mo", "Mo", "Mo", "Mo", "Mo", "Mo", "Mo", "Mo", "Mo", "Mo", "Mo", "Mo", "Mo", "Mo", "Mo", "Mo", "Mo", "Mo", "Mo", "Mo", "Mo", "Mo", "Mo", "Mo", "Mo", "Mo", "Mo", "Mo", "Mo", "Mo", "Mo", "Mo", "Mo", "Mo", "Mo", "Mo", "Mo", "Br"], "positions": [[-0.474, 4.692, 2.0], [0.0, 7.373, 2.0], [1.422, 0.67, 2.0], [1.896, 3.352, 2.0], [2.37, 6.033, 2.0], [4.266, 2.011, 2.0], [4.74, 4.692, 2.0], [5.214, 7.373, 2.0], [6.636, 0.67, 2.0], [7.11, 3.352, 2.0], [-2.844, 6.033, 2.0], [-0.948, 2.011, 2.0], [0.948, 5.362, 4.223], [5.214, 0.0, 4.223], [2.844, 1.341, 4.223], [3.318, 4.022, 4.223], [3.792, 6.703, 4.223], [5.688, 2.681, 4.223], [6.162, 5.362, 4.223], [0.0, 0.0, 4.223], [8.058, 1.341, 4.223], [-1.896, 4.022, 4.223], [-1.422, 6.703, 4.223], [0.474, 2.681, 4.223], [2.372, 6.033, 6.45], [6.634, 0.673, 6.445], [4.266, 2.011, 6.454], [4.743, 4.688, 6.449], [5.213, 7.372, 6.449], [7.109, 3.351, 6.454], [-2.845, 6.033, 6.446], [1.422, 0.674, 6.447], [-0.948, 2.01, 6.442], [-0.475, 4.694, 6.446], [0.001, 7.374, 6.442], [1.895, 3.354, 6.442], [3.793, 6.701, 8.679], [8.062, 1.345, 8.692], [5.686, 2.683, 8.704], [6.167, 5.356, 8.703], [-0.005, 0.003, 8.68], [-1.874, 4.02, 8.669], [-1.424, 6.703, 8.686], [2.829, 1.324, 8.669], [0.476, 2.685, 8.683], [0.95, 5.367, 8.678], [5.207, 0.002, 8.692], [3.321, 4.016, 8.707], [5.218, 7.371, 10.808], [-0.963, 2.019, 10.806], [7.129, 3.317, 10.827], [-2.84, 6.043, 10.778], [1.429, 0.682, 10.783], [-0.486, 4.693, 10.781], [0.004, 7.382, 10.805], [4.28, 1.981, 10.822], [1.891, 3.353, 10.783], [2.372, 6.026, 10.811], [6.664, 0.605, 10.799], [4.707, 4.758, 10.844], [5.411, 3.276, 12.934]], "held_atoms": [0, 1, 2, 3, 4, 5, 6, 7, 8, 9, 10, 11, 12, 13, 14, 15, 16, 17, 18, 19, 20, 21, 22, 23], "kicked_atoms": [60], "direction_of_the_kick": [0, 0, 1], "moves_of_over_0.2_Å_by_the_end_of_the_trial_at_4.379_eV": {"Br 60": [-0.03, 0.07, 3.06]}}, "run_times": ["r²SCAN relaxation in VASP (61 atoms): 670 s on 32 vCPUs (AMD EPYC).", "single point in VASP (r²SCAN), 7 runs (60 to 61 atoms): 258 to 1,052 s each on 32 vCPUs (AMD EPYC).", "single points of a free atom or molecule in VASP, in several spin states (r²SCAN) (1 atoms): 54 s on 16 vCPUs (AMD EPYC).", "a leg of a r²SCAN trajectory in VASP, 4 runs (61 atoms): 2,560 to 4,613 s each on 32 vCPUs (AMD EPYC).", "single points in VASP (r²SCAN, r²SCAN+rVV10, PBEsol, RPBE), 2 runs (60 to 61 atoms): 255 to 408 s each on 32 vCPUs (AMD EPYC).", "single points of a free atom or molecule in VASP, in several spin states (r²SCAN, r²SCAN+rVV10, PBEsol, RPBE) (1 atoms): 83 s on 16 vCPUs (AMD EPYC).", "r²SCAN single point in VASP, with Bader's charges by critic2 (61 atoms): 456 s on 32 vCPUs (AMD EPYC)."]}